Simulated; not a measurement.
{"formula": "Mo3CrRh4", "space_group": "I4/mmm", "property": "electric field gradients and quadrupole couplings", "method": {"name": "r²SCAN", "program": "dft", "known_error": "In our tests on 74 crystals, none a known magnet or with a U, 83 quadrupole couplings lay typically 10% from the measured ones, but small ones can be far off, and in four salts with nearly degenerate d orbitals Fe's Mössbauer splittings were mostly 1.6 to 3 times too large."}, "notes": ["The gradients are for atoms at rest. Vzz is the tensor's principal value of largest size. A coupling is the size of eQVzz/h, for the isotope's tabulated quadrupole moment Q (Stone, IAEA, INDC(NDS)-0833, 2021). A site's number counts its element's sites in the structure's order.", "The gradients are those of the magnetic state, whose order, uneven filling of the orbitals or slight distortion can give a site a gradient or an asymmetry that the structure's symmetry forbids. Where it makes a site's atoms differ, the largest is given. An NQR line leaves out the hyperfine field of that order, which would split it.", "The remaining notes are on the crystal's structure and ground state.", "r²SCAN puts the magnetic metals Cr, Fe and Co too low in energy beside many of their compounds, so one that has been made can seem unstable, most of all where that element is among its competing phases.", "r²SCAN can give a metal moments that are too large, or that the real one lacks, and can choose the wrong order."], "caution": "Some of these results are doubtful; see the notes after them.", "structure": {"cell": {"a": 3.843, "c": 15.366}, "sites": [["Mo", "2a", 0, 0, 0], ["Mo", "4e", 0, 0, 0.2513], ["Cr", "2b", 0, 0, 0.5], ["Rh", "8g", 0, 0.5, 0.1227]], "relaxed_in": "r²SCAN", "starting_structure": "a calculated one from the Alexandria database"}, "values": {"sites": {"Mo1": {"Vzz_1e21_V_per_m2": 0.52, "asymmetry": 0.17, "isotope": "95Mo", "quadrupole_coupling_size_MHz": 0.275, "highest_NQR_line_MHz": 0.082}, "Mo2": {"Vzz_1e21_V_per_m2": null}, "Cr": {"Vzz_1e21_V_per_m2": -0.48, "asymmetry": 0.03, "Vzz_axis": "along c", "isotope": "53Cr", "quadrupole_coupling_size_MHz": 1.76, "highest_NQR_line_MHz": 0.88}, "Rh": {"Vzz_1e21_V_per_m2": 1.06, "asymmetry": 0.22}}}, "ground_state": {"method": "r²SCAN", "program": "dft", "energy_above_hull_meV_per_atom": 52, "magnetic_order": "antiferromagnetic"}, "notes_on_the_results": {"notes": ["In 10²¹ V/m², Vzz comes out as +0.26 (asymmetry 0.40) at Mo2. That isn't given as a value, since it changes much with the k-points.", "By Löwdin's projections, Cr's d orbitals hold 5.00 electrons, and dxy + dx²−y² − (dxz + dyz)/2 − dz² is +0.04, with z along the axis of Vzz. These counts move charge from anions to cations, so they compare only between sites with like neighbours, and to about 0.03 electron. A positive imbalance makes Vzz more positive, but uneven p orbitals, which aren't counted, often outweigh it.", "At Mo1 and Rh, a coarser mesh of k-points may change the gradient by up to a quarter, or by 0.04 × 10²¹ V/m² where it is small."]}, "run_times": {"this_property": ["r²SCAN single point with electric field gradients, 2 runs (16 atoms, spin-polarised): 29 s (400 k-points) and 52 s (864 k-points) on 16 vCPUs (AMD EPYC).", "r²SCAN single point (16 atoms, 400 k-points, spin-polarised): 41 s on 16 vCPUs (AMD EPYC).", "Together these used 33 vCPU-minutes."]}}